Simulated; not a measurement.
{"formula": "Zr", "space_group": "P6_3/mmc", "property": "relaxed structure and ground state", "method": {"name": "vdW-DF2", "program": "VASP 6.6.1", "in_general": "The crystal is relaxed with density functional theory in VASP, a plane-wave PAW code, using vdW-DF2, a nonlocal van der Waals functional, with spin. DFT starts from a learned potential's guess (PET-MAD or PET-OMat) where that lies near the starting structure, and from the starting structure too where the guess goes far. A few collinear magnetic orders are tried wherever a moment survives, and the relaxation keeps the starting symmetry unless such an order lowers it. All this is at 0 K, for perfectly ordered crystals, without zero-point energy, spin–orbit coupling or a Hubbard U. VASP gives the energies, forces and stresses, and our own optimiser moves the atoms and the cell, with the stress corrected for the finite cutoff."}, "structure": {"cell": {"a": 3.287, "c": 5.259}, "sites": [["Zr", "2c", "1/3", "2/3", 0.25]], "relaxed_in": "vdW-DF2", "starting_structure": "a measured one from the Crystallography Open Database", "before_relaxation": {"space_group": "P6_3/mmc", "cell": {"a": 3.232, "c": 5.147}, "sites": [["Zr", "2c", "1/3", "2/3", 0.25]]}}, "values": {"volume_Å3_per_atom": 24.6, "density_g_per_cm3": 6.16, "formation_energy_eV_per_atom": 0.0, "band_gap_eV": 0.0, "magnetic_order": "none"}, "measured": ["Measured at an unlisted temperature: a = 3.232 Å and c = 5.147 Å (Wyckoff, Crystal Structures, volume 1, 1963; COD 9008523). The relaxed volume is 5.7% larger."], "notes_on_the_results": {"notes": ["Relaxed Zr: space group P6_3/mmc, 2 atoms in the primitive cell, 24.60 Å³ per atom, 6.16 g/cm³", "Neighbours: Zr has 12 Zr (6 at 3.24 and 6 at 3.29 Å) [anticuboctahedron].", "Formation energy: 0.000 eV per atom, from hcp Zr (space group P6_3/mmc).", "Magnetism: no moments. No lower state came from starting with parallel or opposed spins.", "Band gap (vdW-DF2): none, so it is a metal. The density of states at the Fermi level, averaged over about 0.1 eV, is 1.00 per eV per atom."]}, "run_times": {"this_calculation": ["VASP, vdW-DF2 single point, 6 runs (light settings): from 11 s (2 atoms, 1,008 k-points) to 59 s (4 atoms, 504 k-points, spin-polarised) on 16 vCPUs (AMD EPYC), summing to 3.2 min.", "The learned potential PET-OMat, finite-difference Hessian to precondition DFT's relaxation, 2 runs (2 atoms): 12 s each on 4 vCPUs (AMD EPYC).", "VASP, vdW-DF2 relaxation, 2 runs (2 atoms, 3 steps): 70 s (1,152 k-points) and 85 s (2,560 k-points) on 16 vCPUs.", "VASP, vdW-DF2 single point with band energies (2 atoms, 1,152 k-points, bands at 188 k-points): 47 s on 16 vCPUs (Intel Xeon).", "Together these used 1.8 vCPU-hours."]}}